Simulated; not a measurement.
{"formula": "CaNi2RuO6", "space_group": "R3", "property": "spontaneous polarisation and its reversal", "method": {"name": "r²SCAN+U (U = 2.4 eV on Ni), with a search for a non-polar structure from which the Berry phase could be followed, at 0 K", "program": "The DFT code, with our own scripts for that search", "known_error": "The error of these figures isn't known, since our tests against measurement counted no such run."}, "notes": ["Of four far references that were found, DFT was given only the two that a learned potential, PET-OMat, chose after relaxing each itself. No value here is the potential's.", "References were sought only in the cell of the crystal's magnetic order. An antipolar order that needs a larger cell wasn't tried, and could lie far lower, even below the crystal.", "The search can miss a real ferroelectric, as in our tests it did NaNO₂, which reverses by turning its groups.", "The remaining notes are on the crystal's structure and ground state.", "r²SCAN+U can choose the wrong magnetic order, or give one to a crystal that really has none."], "caution": "Some of these results are doubtful; see the notes after them.", "values": {"spontaneous_polarisation_μC_per_cm2": null, "switching_barrier_upper_bound_meV_per_atom": null, "polar_well_depth_upper_bound_meV_per_atom": null, "ideal_switching_field_upper_bound_MV_per_cm": null}, "structure": {"cell": {"a": 5.164, "c": 14.145}, "sites": [["Ca", "3a", 0, 0, 0], ["Ni", "3a", 0, 0, 0.2073], ["Ni", "3a", 0, 0, 0.7217], ["Ru", "3a", 0, 0, 0.5218], ["O", "9b", 0.0046, 0.3258, 0.124], ["O", "9b", 0.0808, 0.7261, 0.2784]], "relaxed_in": "r²SCAN+U (U = 2.4 eV on Ni)", "starting_structure": "a calculated one from the Alexandria database"}, "ground_state": {"method": "r²SCAN+U", "program": "dft", "energy_above_hull_meV_per_atom": 77, "magnetic_order": "antiferromagnetic", "kind_of_order_is_decided_in_this_method": false}, "notes_on_the_results": {"notes": ["Those differ slightly, which adds to the error of any difference between the runs, and can by itself fail a check.", "This run failed a check, so its figures are only in these notes, as calculated, and aren't given as values. The non-polar structure that was found is so distant that, without a firm path to it, it says little of the polar well.", "No polarisation or barrier is given. The reference is a non-polar structure halfway to the reversed crystal, but its moments aren't the crystal's. Each atom is taken straight to a nearby place of its kind in the reversed copy, so routes on which a group turns far, and most on which layers slide, aren't tried.", "Relaxed with its symmetry held, the reference has space group P-1, and came out 178 meV per atom above the crystal.", "With its own axes and origin, it has a = 5.665 Å, b = 5.751 Å, c = 5.809 Å, alpha = 67.57°, beta = 66.95° and gamma = 64.24°, with Ca at 1a (0, 0, 0), Ni at 1f (0.5, 0, 0.5), Ni at 1g (0, 0.5, 0.5), Ru at 1h (0.5, 0.5, 0.5), O at 2i (0.2293, 0.6791, 0.3055), O at 2i (0.2523, 0.2887, 0.6963) and O at 2i (0.3026, 0.7647, 0.6969).", "Another reference, in space group P-1, lies 178 meV per atom above the crystal. It gives no polarisation, since its moments aren't the crystal's.", "The search found only far references, which take a large shear, or a shift of over 1.2 Å for some atom or 0.56 Å as a root mean square. A real crystal may well not switch by so long a route.", "With a U this crystal's electrons have several states, which weren't searched again in the reference. That could therefore lie lower, so its energy, the well's depth and the field aren't given as values. Where a reference slides back into the crystal, it is relaxed again from a symmetric filling of the orbitals, which can leave it tens of meV per atom too high.", "The remaining notes are on the crystal's structure and ground state.", "The magnetic order is in doubt, since the runs that ranked the orders may have filled the orbitals differently.", "In its magnetic order, a distortion strains the crystal by up to 1.7% and shifts atoms by up to 0.08 Å, which is averaged out in the structure that is given.", "The crystal has moments on Ru, which has no U, and in our tests on such compounds the gap in r²SCAN+U was typically a third of HSE06's.", "The ground state leaves out spin–orbit coupling, which is strong on Ru, and can change or remove the moments, and with them the order and any gap."]}, "run_times": {"this_property": ["The learned potential PET-OMat, screening of polarisation-switching paths (20 atoms, 4 paths): 34 s on 4 vCPUs (AMD EPYC).", "r²SCAN+U relaxation, with its SCF unconverged (20 atoms, 90 k-points, spin-polarised, 2 steps): 3.8 min on 16 vCPUs (AMD EPYC).", "r²SCAN+U relaxation (20 atoms, 90 k-points, spin-polarised, 27 steps): 21 min on 32 vCPUs (AMD EPYC).", "r²SCAN+U relaxation, 3 runs (20 atoms, spin-polarised): from 18 s (75 k-points, 2 steps) to 2.5 min (90 k-points, 19 steps) on 16 vCPUs, summing to 3.3 min.", "r²SCAN+U single point, 2 runs (20 atoms, 144 k-points, spin-polarised): 17 to 36 s each on 16 vCPUs.", "r²SCAN+U single point with band energies, 4 runs (20 atoms, 144 k-points, spin-polarised): from 23 s (bands at 75 k-points) to 2.0 min (bands at 266 k-points) on 16 vCPUs, summing to 3.6 min.", "Together these used 14 vCPU-hours."]}}